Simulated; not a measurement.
{"formula": "AgInGa4Te8", "space_group": "C2", "property": "relaxed structure and formation energy", "method": {"name": "r²SCAN+rVV10", "program": "dft", "known_error": "On compounds with a large volume per atom in our tests, it missed measured formation enthalpies by 0.06 eV per atom and volumes by 1.7% on average. Its competing phases and elements may have used any of our builds. Put on one zero, their energies agreed within 0.13 meV per atom in nine of ten, but about one magnetic run in fifty ended in another state."}, "notes": ["A learned potential took the relaxation's first steps, and DFT finished it. No distortion of lower symmetry was looked for, except any that an order of spins or orbitals brings, so the crystal may be unstable against one.", "The values with spin–orbit coupling rest on a further run, with no atom moved. All the others leave it out.", "The hull is built from a list of measured and predicted phases of these elements, in the same method. Most of those were relaxed by a learned potential and then loosely by DFT, which in a few left the potential's cell as it was.", "In our tests the cohesive energies of 22 transition metals missed by 0.4 eV per atom on average, and a compound carries its elements' errors in proportion.", "A label such as Ga1 counts that element's sites, in the structure's order.", "The formation energy is relative to fcc Ag, fcc In, α-Ga and trigonal Te.", "Our list of phases has no other structure of this formula, so none was compared.", "r²SCAN+rVV10 puts Cu's and Ag's filled d levels too high, so such a compound's gap is typically 0.6 to 1.1 eV too narrow, and can close.", "With spin–orbit coupling a gap in r²SCAN+rVV10 is usually too narrow, so it needn't be nearer the real one than the gap without."], "caution": "Some of these results are doubtful; see the notes after them.", "values": {"formation_energy_eV_per_atom": -0.373, "energy_above_hull_meV_per_atom": 0, "cohesive_energy_eV_per_atom": 3.09, "band_gap_eV": 0.57, "gap_is_direct": true, "least_direct_gap_eV": 0.57, "density_g_per_cm3": 5.71, "volume_Å3_per_atom": 31.61, "magnetic_order": "none", "formation_energy_with_spin_orbit_eV_per_atom": -0.366, "band_gap_with_spin_orbit_eV": 0.39, "least_direct_gap_with_spin_orbit_eV": 0.39, "dimensions_of_bonding": 3, "is_polar": true, "nearest_neighbours_Å": {"Ga–Te": 2.58, "Ag–Te": 2.75, "In–Te": 2.81}, "neighbours": {"Ag": "4 Te (2 at 2.75 and 2 at 2.76 Å) [AgTe₄ tetrahedron]", "In": "4 Te (2 at 2.81 and 2 at 2.82 Å) [InTe₄ tetrahedron]", "Ga1, Ga2 and Ga3": "4 Te at 2.58 to 2.69 Å [GaTe₄ tetrahedron, angles 97 to 120°]", "Te1 and Te3": "2 Ga at 2.68 to 2.69 Å and 1 In at 2.81 to 2.82 Å", "Te2 and Te4": "2 Ga at 2.58 to 2.61 Å and 1 Ag at 2.75 to 2.76 Å"}, "lowest_mixture_of_other_formulas": [{"formula": "AgGa5Te8", "space_group": "C2", "share_of_atoms": 0.8, "formation_energy_eV_per_atom": -0.359, "structure_is_by_analogy": true}, {"formula": "AgIn5Te8", "space_group": "C2", "share_of_atoms": 0.2, "formation_energy_eV_per_atom": -0.401, "structure_is_from": "the Materials Project"}], "energy_above_that_mixture_meV_per_atom": -5}, "structure": {"cell": {"a": 8.652, "b": 11.828, "c": 8.65, "beta": 90.25}, "sites": [["Ag", "2a", 0, 0, 0], ["In", "2b", 0, 0.5052, 0.5], ["Ga", "2a", 0, 0.5145, 0], ["Ga", "2b", 0, 0.99, 0.5], ["Ga", "4c", 0.2379, 0.7528, 0.2463], ["Te", "4c", 0.0079, 0.366, 0.2352], ["Te", "4c", 0.0204, 0.8635, 0.7429], ["Te", "4c", 0.2319, 0.1395, 0.4861], ["Te", "4c", 0.2452, 0.6398, 0.9879]], "relaxed_in": "r²SCAN+rVV10", "before_relaxation": {"source": "a guess, made by putting other elements into another crystal's structure, and relaxing or resizing it with learned potentials", "space_group": "C2", "cell": {"a": 8.744, "b": 11.866, "c": 8.744, "beta": 90.32}, "sites": [["Ag", "2a", 0, 0, 0], ["In", "2b", 0, 0.5009, 0.5], ["Ga", "2a", 0, 0.5104, 0], ["Ga", "2b", 0, 0.9873, 0.5], ["Ga", "4c", 0.2391, 0.7496, 0.2454], ["Te", "4c", 0.0064, 0.363, 0.2358], ["Te", "4c", 0.0163, 0.862, 0.7432], ["Te", "4c", 0.2332, 0.1352, 0.4904], ["Te", "4c", 0.2435, 0.6369, 0.9882]]}}, "notes_on_the_results": {"notes": ["With a gap as narrow as this crystal's, r²SCAN+rVV10 can put the wrong valley lowest, as it does in Ge.", "Through its 4 Te, Ag shares corners with 8 Ga. Through its 4 Te, In shares corners with 8 Ga. Through its 4 Te, each Ga shares corners with 2 Ag, 2 In and 4 Ga (Ga–Te–Ga 104 to 111°).", "The relaxed crystal is itself among the listed phases, one built by analogy with a form of AgInAl₄Te₈.", "No moments survive from a start with parallel spins.", "The band gap is direct, at Γ."]}, "run_times": {"relaxation_and_ground_state": ["The learned potential PET-MAD, first guess at the structure, which DFT may not use (14 atoms): 14 s on 4 vCPUs (AMD EPYC).", "r²SCAN+rVV10 single point, 3 runs (14 atoms): from 13 s (3×3×3 k-mesh, spin-polarised) to 25 s (128 k-points) on 16 vCPUs (AMD EPYC), summing to 54 s.", "r²SCAN+rVV10 single point (14 atoms, 30 k-points): 30 s on 4 vCPUs (AMD EPYC).", "r²SCAN+rVV10 relaxation (14 atoms, 45 k-points, 7 steps): 28 s on 16 vCPUs (AMD EPYC).", "r²SCAN+rVV10 single point with band energies, 2 runs (14 atoms, 63 k-points): 13 s (bands at 13 k-points) and 48 s (bands at 113 k-points) on 16 vCPUs (AMD EPYC).", "r²SCAN+rVV10+SOC single point with band energies, 2 runs (14 atoms, 30 k-points): 35 s (bands at 11 k-points) and 47 s (with a search for the band edges over many further k-points) on 16 vCPUs (AMD EPYC).", "Together these used 63 vCPU-minutes."]}}